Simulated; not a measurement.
{"formula": "La2FePdSi4", "space_group": "Amm2", "property": "altermagnetism and spin splitting", "method": {"name": "r²SCAN", "program": "dft", "known_error": "Its classing of a given order agreed with a second analysis for all 137 antiferromagnets in our tests, so it is as sure as the calculated order and structure."}, "notes": ["The remaining notes are on the crystal's structure and ground state.", "r²SCAN puts the magnetic metals Cr, Fe and Co too low in energy beside many of their compounds, so one that has been made can seem unstable, most of all where that element is among its competing phases.", "r²SCAN can give a metal moments that are too large, or that the real one lacks, and can choose the wrong order."], "values": {"is_altermagnet": false, "largest_spin_moment_within_a_sphere_μB": 2.4}, "structure": {"cell": {"a": 4.173, "b": 4.305, "c": 17.028}, "sites": [["La", "2a", 0, 0, 0], ["La", "2b", 0.5, 0, 0.2064], ["Fe", "2a", 0, 0, 0.3519], ["Pd", "2b", 0.5, 0, 0.8536], ["Si", "2a", 0, 0, 0.6382], ["Si", "2a", 0, 0, 0.7828], ["Si", "2b", 0.5, 0, 0.4216], ["Si", "2b", 0.5, 0, 0.5658]], "relaxed_in": "r²SCAN", "starting_structure": "a calculated one from the Open Quantum Materials Database"}, "ground_state": {"method": "r²SCAN", "program": "dft", "energy_above_hull_meV_per_atom": 70, "magnetic_order": "antiferromagnetic"}, "notes_on_the_results": {"notes": ["In the calculated order, spins are opposed in all of the Fe–Fe pairs at 4.17 Å and in all at 4.31 Å. The real crystal's pattern can be another.", "It isn't an altermagnet, since a translation takes one spin's atoms to the other's, which makes the two spins' bands the same at every k-point. None of the orders that were searched is one."]}}